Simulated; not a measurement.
{"formula": "NdFeO3", "space_group": "Pnma", "property": "infrared spectrum", "method": {"name": "r²SCAN+U (U = 2.5 eV on Fe), from the harmonic vibrations at Γ and the Born charges, with those charges from Berry phases, and with the electronic permittivity in HSE06", "program": "our DFT code", "known_error": "In our tests of r²SCAN on 200 measured infrared and Raman lines of 41 crystals, half of the frequencies were within 1.6% and nine in ten within 7%, soft ones worst, but no intensity was compared with a measurement; none of those tests used our PAW files with 4f in the core or was on a magnet."}, "notes": ["In our tests HSE06's electronic permittivity was 5% below the measured one in MnO, and 7 to 25% below PBEsol+U's in four oxides.", "By symmetry, the optical modes are 7Ag + 5B1g + 7B2g + 5B3g, seen in Raman spectra alone; 9B1u + 7B2u + 9B3u, seen in infrared spectra alone; and 8Au, seen in neither.", "The lines are at their harmonic, transverse frequencies. Stability away from Γ wasn't calculated. Intensities are areas, averaged over directions and for a mole of the formula as it's written. A relative one has the largest as 100, and is null where symmetry forbids the line. Brackets give the direction of the field that is absorbed. Only the main shares of the kinetic energy are given.", "The remaining notes are on the crystal's structure and ground state.", "Nd is calculated as trivalent, with its 4f electrons held in the core, so their moment and levels are left out. Its PAW file is pslibrary's, regenerated with an added f projector that was set by agreement with VASP.", "In our tests on oxides, the gap in r²SCAN with a U missed measured ones by 0.5 eV on average, and was about as often too wide as too narrow.", "r²SCAN+U can choose the wrong magnetic order, or give one to a crystal that really has none."], "caution": "Some of these results are doubtful; see the notes after them.", "values": {"infrared_active_lines": 25, "strongest_line_cm-1": 258, "its_intensity_km_per_mol": 623, "total_intensity_km_per_mol": 5247, "highest_polar_longitudinal_frequency_cm-1": 648, "lines": [{"frequency_cm-1": 90, "symmetry": "Au", "relative_intensity": null, "raman_active": false, "kinetic_energy": "Nd 87%"}, {"frequency_cm-1": 105, "symmetry": "Ag", "relative_intensity": null, "raman_active": true, "kinetic_energy": "Nd 94%"}, {"frequency_cm-1": 111, "symmetry": "B3u (∥ a)", "relative_intensity": 0, "raman_active": false, "kinetic_energy": "Nd 80%, Fe 17%"}, {"frequency_cm-1": 111, "symmetry": "B2g", "relative_intensity": null, "raman_active": true, "kinetic_energy": "Nd 98%"}, {"frequency_cm-1": 115, "symmetry": "B1u (∥ c)", "relative_intensity": 0, "raman_active": false, "kinetic_energy": "Nd 80%, Fe 17%"}, {"frequency_cm-1": 141, "symmetry": "B3g", "relative_intensity": null, "raman_active": true, "kinetic_energy": "Nd 98%"}, {"frequency_cm-1": 142, "symmetry": "Ag", "relative_intensity": null, "raman_active": true, "kinetic_energy": "Nd 88%"}, {"frequency_cm-1": 157, "symmetry": "B2g", "relative_intensity": null, "raman_active": true, "kinetic_energy": "Nd 99%"}, {"frequency_cm-1": 164, "symmetry": "B1g", "relative_intensity": null, "raman_active": true, "kinetic_energy": "Nd 90%"}, {"frequency_cm-1": 169, "symmetry": "B2u (∥ b)", "relative_intensity": 3, "raman_active": false, "kinetic_energy": "Fe 76%"}, {"frequency_cm-1": 170, "symmetry": "Au", "relative_intensity": null, "raman_active": false, "kinetic_energy": "Fe 65%, O 26%"}, {"frequency_cm-1": 176, "symmetry": "B2u (∥ b)", "relative_intensity": 36, "raman_active": false, "kinetic_energy": "O 46%, Fe 32%, Nd 23%"}, {"frequency_cm-1": 177, "symmetry": "B1u (∥ c)", "relative_intensity": 36, "raman_active": false, "kinetic_energy": "Nd 38%, Fe 32%, O 30%"}, {"frequency_cm-1": 189, "symmetry": "B3u (∥ a)", "relative_intensity": 18, "raman_active": false, "kinetic_energy": "Fe 44%, Nd 40%, O 16%"}, {"frequency_cm-1": 203, "symmetry": "Au", "relative_intensity": null, "raman_active": false, "kinetic_energy": "Fe 95%"}, {"frequency_cm-1": 214, "symmetry": "B1g", "relative_intensity": null, "raman_active": true, "kinetic_energy": "O 97%"}, {"frequency_cm-1": 232, "symmetry": "Ag", "relative_intensity": null, "raman_active": true, "kinetic_energy": "O 84%, Nd 16%"}, {"frequency_cm-1": 242, "symmetry": "B3u (∥ a)", "relative_intensity": 48, "raman_active": false, "kinetic_energy": "Fe 53%, O 47%"}, {"frequency_cm-1": 252, "symmetry": "B2g", "relative_intensity": null, "raman_active": true, "kinetic_energy": "O 99%"}, {"frequency_cm-1": 257, "symmetry": "Au", "relative_intensity": null, "raman_active": false, "kinetic_energy": "O 69%, Fe 31%"}, {"frequency_cm-1": 258, "symmetry": "B1u (∥ c)", "relative_intensity": 100, "raman_active": false, "kinetic_energy": "Fe 59%, O 37%"}, {"frequency_cm-1": 275, "symmetry": "B2u (∥ b)", "relative_intensity": 94, "raman_active": false, "kinetic_energy": "Fe 61%, O 39%"}, {"frequency_cm-1": 278, "symmetry": "B1u (∥ c)", "relative_intensity": 33, "raman_active": false, "kinetic_energy": "O 47%, Fe 45%"}, {"frequency_cm-1": 284, "symmetry": "B3u (∥ a)", "relative_intensity": 77, "raman_active": false, "kinetic_energy": "O 76%, Fe 21%"}, {"frequency_cm-1": 302, "symmetry": "B3u (∥ a)", "relative_intensity": 93, "raman_active": false, "kinetic_energy": "Fe 60%, O 35%"}, {"frequency_cm-1": 306, "symmetry": "B2u (∥ b)", "relative_intensity": 2, "raman_active": false, "kinetic_energy": "Fe 81%, O 16%"}, {"frequency_cm-1": 308, "symmetry": "Au", "relative_intensity": null, "raman_active": false, "kinetic_energy": "Fe 76%, O 24%"}, {"frequency_cm-1": 310, "symmetry": "Ag", "relative_intensity": null, "raman_active": true, "kinetic_energy": "O 100%"}, {"frequency_cm-1": 318, "symmetry": "B1u (∥ c)", "relative_intensity": 0, "raman_active": false, "kinetic_energy": "O 55%, Fe 42%"}, {"frequency_cm-1": 322, "symmetry": "B3g", "relative_intensity": null, "raman_active": true, "kinetic_energy": "O 98%"}, {"frequency_cm-1": 324, "symmetry": "B3u (∥ a)", "relative_intensity": 2, "raman_active": false, "kinetic_energy": "O 45%, Fe 44%"}, {"frequency_cm-1": 333, "symmetry": "B2u (∥ b)", "relative_intensity": 97, "raman_active": false, "kinetic_energy": "O 77%, Fe 22%", "motion": "stretches Fe–O"}, {"frequency_cm-1": 340, "symmetry": "Au", "relative_intensity": null, "raman_active": false, "kinetic_energy": "O 76%, Fe 21%", "motion": "stretches Fe–O"}, {"frequency_cm-1": 344, "symmetry": "B1u (∥ c)", "relative_intensity": 24, "raman_active": false, "kinetic_energy": "Fe 56%, O 37%"}, {"frequency_cm-1": 351, "symmetry": "B2g", "relative_intensity": null, "raman_active": true, "kinetic_energy": "O 98%"}, {"frequency_cm-1": 352, "symmetry": "B1g", "relative_intensity": null, "raman_active": true, "kinetic_energy": "O 94%"}, {"frequency_cm-1": 358, "symmetry": "Ag", "relative_intensity": null, "raman_active": true, "kinetic_energy": "O 98%"}, {"frequency_cm-1": 372, "symmetry": "B1u (∥ c)", "relative_intensity": 73, "raman_active": false, "kinetic_energy": "O 78%, Fe 21%"}, {"frequency_cm-1": 410, "symmetry": "B3u (∥ a)", "relative_intensity": 15, "raman_active": false, "kinetic_energy": "O 81%, Fe 18%"}, {"frequency_cm-1": 420, "symmetry": "Ag", "relative_intensity": null, "raman_active": true, "kinetic_energy": "O 100%", "motion": "stretches Fe–O"}, {"frequency_cm-1": 424, "symmetry": "B1g", "relative_intensity": null, "raman_active": true, "kinetic_energy": "O 100%", "motion": "stretches Fe–O"}, {"frequency_cm-1": 425, "symmetry": "B3g", "relative_intensity": null, "raman_active": true, "kinetic_energy": "O 100%", "motion": "stretches Fe–O"}, {"frequency_cm-1": 447, "symmetry": "B3g", "relative_intensity": null, "raman_active": true, "kinetic_energy": "O 100%"}, {"frequency_cm-1": 450, "symmetry": "B2g", "relative_intensity": null, "raman_active": true, "kinetic_energy": "O 99%"}, {"frequency_cm-1": 453, "symmetry": "B1u (∥ c)", "relative_intensity": 1, "raman_active": false, "kinetic_energy": "O 95%"}, {"frequency_cm-1": 462, "symmetry": "Ag", "relative_intensity": null, "raman_active": true, "kinetic_energy": "O 100%"}, {"frequency_cm-1": 495, "symmetry": "Au", "relative_intensity": null, "raman_active": false, "kinetic_energy": "O 95%", "motion": "stretches Fe–O"}, {"frequency_cm-1": 499, "symmetry": "B2u (∥ b)", "relative_intensity": 1, "raman_active": false, "kinetic_energy": "O 97%", "motion": "stretches Fe–O"}, {"frequency_cm-1": 510, "symmetry": "B2g", "relative_intensity": null, "raman_active": true, "kinetic_energy": "O 100%"}, {"frequency_cm-1": 512, "symmetry": "B3u (∥ a)", "relative_intensity": 26, "raman_active": false, "kinetic_energy": "O 89%", "motion": "stretches Fe–O"}, {"frequency_cm-1": 518, "symmetry": "Au", "relative_intensity": null, "raman_active": false, "kinetic_energy": "O 98%", "motion": "stretches Fe–O"}, {"frequency_cm-1": 522, "symmetry": "B3u (∥ a)", "relative_intensity": 6, "raman_active": false, "kinetic_energy": "O 89%", "motion": "stretches Fe–O"}, {"frequency_cm-1": 531, "symmetry": "B2u (∥ b)", "relative_intensity": 36, "raman_active": false, "kinetic_energy": "O 97%", "motion": "stretches Fe–O"}, {"frequency_cm-1": 544, "symmetry": "B1u (∥ c)", "relative_intensity": 18, "raman_active": false, "kinetic_energy": "O 98%", "motion": "stretches Fe–O"}, {"frequency_cm-1": 600, "symmetry": "B1g", "relative_intensity": null, "raman_active": true, "kinetic_energy": "O 98%", "motion": "stretches Fe–O"}, {"frequency_cm-1": 629, "symmetry": "B2g", "relative_intensity": null, "raman_active": true, "kinetic_energy": "O 100%", "motion": "stretches Fe–O"}, {"frequency_cm-1": 659, "symmetry": "B3g", "relative_intensity": null, "raman_active": true, "kinetic_energy": "O 100%", "motion": "stretches Fe–O"}]}, "structure": {"cell": {"a": 5.62, "b": 7.786, "c": 5.458}, "sites": [["Nd", "4c", 0.0526, 0.25, 0.4872], ["Fe", "4a", 0, 0, 0], ["O", "4c", 0.4758, 0.25, 0.5879], ["O", "8d", 0.2065, 0.5468, 0.7064]], "relaxed_in": "r²SCAN+U (U = 2.5 eV on Fe)", "starting_structure": "a measured one from the Crystallography Open Database"}, "ground_state": {"method": "r²SCAN+U", "program": "our DFT code", "energy_above_hull_meV_per_atom": 0, "magnetic_order_without_4f_moments": "antiferromagnetic"}, "notes_on_the_results": {"notes": ["Only a few kinds of bond are examined in naming a mode's motion, so it may also stretch others. The measured lines, matched by symmetry and order, are from Gomes et al. (PMC11224253; at 4 K) and as quoted by Gomes et al. (PMC11224253; at 10 K).", "The second strongest line, at 333 cm⁻¹, is 97% as strong as the strongest, so a small error could make them change places.", "The Born charges, as means over directions and each element's atoms, are 4.04 for Nd, 3.99 for Fe and −2.68 for O. A line's dipole needn't follow from the mean Born charges, since their principal values run from −3.40 to −2.03 for O."]}, "run_times": {"this_property": ["Our DFT code, r²SCAN+U finite-difference Γ-point phonons with their ground state (20 atoms, 72 k-points, spin-polarised): 91 s on one H100 GPU.", "Our DFT code, r²SCAN+U single point with Berry-phase polarisation, 7 runs (20 atoms, 120 k-points, spin-polarised): 37 s to 2.0 min each on 16 vCPUs, summing to 9.8 min.", "Our DFT code, r²SCAN+U single point with Berry-phase polarisation, 11 runs (20 atoms, 120 k-points, spin-polarised): 14 s each on one H100 GPU, summing to 2.6 min.", "Our DFT code, HSE06 single point (20 atoms, 24 k-points, spin-polarised): 91 s on 16 vCPUs (AMD EPYC).", "Our DFT code, HSE06 DFPT permittivity and Born charges with their ground state (20 atoms, 24 k-points, spin-polarised): 18 min on 32 vCPUs (Intel Xeon).", "Together these used 13 vCPU-hours and 4.1 min of an H100."]}}